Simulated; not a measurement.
{"formula": "Y2MnCuC", "space_group": "P4/mmm", "property": "Bader charges", "method": {"name": "r²SCAN, with Bader's analysis of the density", "program": "our DFT code", "known_error": "In our tests on over 100 crystals, our DFT code's and VASP's mean charges of an element differed by 0.01 e in the median, and by about 0.3 e at most, in perchlorates, where our DFT code's match a calculation with all the electrons."}, "notes": ["A Bader charge is not an oxidation state: in a salt it's usually smaller, and in an alloy it also counts how the atoms share the space.", "Our own script averages the atoms' charges, and gives any maximum of the density on a bond between two like atoms of a non-metal or metalloid to those atoms.", "Electrons between the atoms, as in an electride, count as an atom's unless the density has a maximum there.", "The remaining notes are on the crystal's structure and ground state.", "r²SCAN can give a metal moments that are too large, or that the real one lacks, and can choose the wrong order."], "values": {"mean_charges_e": {"Y": 1.66, "Mn": 0.22, "Cu": -1.49, "C": -2.04}, "mean_basin_volumes_Å3": {"Y": 16.1, "Mn": 17.8, "Cu": 28.2, "C": 15.2}}, "structure": {"cell": {"a": 4.913, "c": 3.872}, "sites": [["Y", "2e", 0, 0.5, 0.5], ["Mn", "1a", 0, 0, 0], ["Cu", "1c", 0.5, 0.5, 0], ["C", "1b", 0, 0, 0.5]], "relaxed_in": "r²SCAN", "starting_structure": "a calculated one from the Alexandria database"}, "ground_state": {"method": "r²SCAN", "program": "our DFT code", "energy_above_hull_meV_per_atom": 16, "magnetic_order": "antiferromagnetic"}, "run_times": {"this_property": ["Our DFT code, r²SCAN single point with Bader charges (10 atoms, 490 k-points, spin-polarised): 20 s on 16 vCPUs (AMD EPYC)."]}}